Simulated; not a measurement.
{"formula": "HfZrSn", "space_group": "P4/nmm", "property": "relaxed structure and formation energy", "method": {"name": "r²SCAN", "program": "dft", "known_error": "On alloys and other crystals with few anions or none in our tests, it missed measured formation enthalpies by 0.05 eV per atom and volumes by 1.5% on average. Its competing phases and elements may have used any of our builds. Put on one zero, their energies agreed within 0.13 meV per atom in nine of ten, but about one magnetic run in fifty ended in another state."}, "notes": ["A learned potential took the relaxation's first steps, and DFT finished it. No distortion of lower symmetry was looked for, except any that an order of spins or orbitals brings, so the crystal may be unstable against one.", "The values with spin–orbit coupling rest on a further run, with no atom moved. All the others leave it out.", "The hull is built from a list of measured and predicted phases of these elements, in the same method. Most of those were relaxed by a learned potential and then loosely by DFT, which in a few left the potential's cell as it was.", "In our tests the cohesive energies of 22 transition metals missed by 0.4 eV per atom on average, and a compound carries its elements' errors in proportion.", "The states at the Fermi level are averaged over about 0.1 eV.", "The formation energy is relative to hcp Hf, ω-Zr (lower in r²SCAN than its usual form) and grey Sn.", "Our list of phases has no other structure of this formula, so none was compared.", "r²SCAN puts grey tin, the reference for Sn, about 0.1 eV per atom too far below white tin, the metal (against the real difference in Mehl et al., arXiv:2010.07168). So a metal's formation energy can be about 0.1 eV too high for each Sn atom, as our fit to measured intermetallics also finds, with a wide scatter. That changes its energy above the hull only where elemental Sn is a competing phase."], "caution": "Some of these results are doubtful; see the notes after them.", "structure": {"origin_choice": 2, "cell": {"a": 4.147, "c": 7.923}, "sites": [["Hf", "2a", 0.75, 0.25, 0], ["Zr", "2c", 0.25, 0.25, 0.3494], ["Sn", "2c", 0.25, 0.25, 0.7234]], "relaxed_in": "r²SCAN", "before_relaxation": {"source": "a calculated one from the Alexandria database", "space_group": "P4/nmm", "origin_choice": 2, "cell": {"a": 4.144, "c": 7.986}, "sites": [["Hf", "2a", 0.75, 0.25, 0], ["Zr", "2c", 0.25, 0.25, 0.3524], ["Sn", "2c", 0.25, 0.25, 0.7235]]}}, "values": {"formation_energy_eV_per_atom": -0.453, "energy_above_hull_meV_per_atom": 47, "cohesive_energy_eV_per_atom": 5.56, "band_gap_eV": 0.0, "states_at_fermi_level_per_eV_per_atom": 0.67, "unenhanced_sommerfeld_coefficient_mJ_per_K2_per_mol_of_atoms": 1.58, "density_g_per_cm3": 9.46, "volume_Å3_per_atom": 22.72, "magnetic_order": "none", "list_of_orders": [{"order": "parallel spins", "energy_meV_per_magnetic_atom": -3.2}, {"order": "no moments", "energy_meV_per_magnetic_atom": 0}], "formation_energy_with_spin_orbit_eV_per_atom": -0.454, "band_gap_with_spin_orbit_eV": 0.0, "states_at_fermi_level_with_spin_orbit_per_eV_per_atom": 0.67, "dimensions_of_bonding": 3, "is_polar": false, "nearest_neighbours_Å": {"Hf–Hf": 2.93, "Zr–Sn": 2.96}, "neighbours": {"Hf": "4 Hf at 2.93 Å, 4 Sn at 3.02 Å and 4 Zr at 3.46 Å [distorted cuboctahedron]", "Zr": "5 Sn (1 at 2.96 and 4 at 2.99 Å), 4 Hf at 3.46 Å and 4 Zr at 3.78 Å", "Sn": "5 Zr (1 at 2.96 and 4 at 2.99 Å) and 4 Hf at 3.02 Å"}, "lowest_mixture_of_other_formulas": [{"formula": "Hf5Zr5Sn6", "space_group": "Amm2", "share_of_atoms": 0.711, "formation_energy_eV_per_atom": -0.545, "structure_is_from": "Alexandria"}, {"formula": "Zr5Sn3", "space_group": "P6_3/mcm", "share_of_atoms": 0.178, "formation_energy_eV_per_atom": -0.633, "structure_is_from": "the Materials Project"}, {"formula": "Hf", "share_of_atoms": 0.111}], "energy_above_that_mixture_meV_per_atom": 47}, "notes_on_the_results": {"notes": ["This is the lowest state found from eight collinear starts. The list's distances and energies, per Hf, are from rougher runs with fewer k-points, on the structure relaxed from parallel spins. The differences below zero are too small for those runs to tell, and the lowest had no final run."]}, "run_times": {"relaxation_and_ground_state": ["The learned potential PET-MAD, first guess at the structure, which DFT may not use (6 atoms): 18 s on 4 vCPUs (Intel Xeon).", "r²SCAN single point, 16 runs: from 8 s (6 atoms, 216 k-points, light settings) to 2.0 min (12 atoms, 144 k-points, spin-polarised, light settings) on 4 vCPUs (Intel Xeon), summing to 9.5 min.", "r²SCAN single point (12 atoms, 108 k-points, spin-polarised, light settings): 18 s on 16 vCPUs (Intel Xeon).", "r²SCAN relaxation, 3 runs (6 atoms): from 10 s to 13 s (both of those: 294 k-points, spin-polarised, 5 steps) on 16 vCPUs (Intel Xeon), summing to 35 s.", "r²SCAN single point with band energies (6 atoms, 384 k-points, bands at 165 k-points): 23 s on 4 vCPUs (Intel Xeon).", "r²SCAN single point with density of states (6 atoms, 128 k-points, 1,024-point k-mesh for the density of states): 21 s on 4 vCPUs (Intel Xeon).", "r²SCAN+SOC single point with density of states (6 atoms, 128 k-points, 1,024-point k-mesh for the density of states): 17 s on 16 vCPUs (Intel Xeon).", "Together these used 61 vCPU-minutes."]}}